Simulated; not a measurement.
{"material": "amorphous In₅₆Sn₄₄ oxide", "family": "amorphous oxide semiconductors", "design": {"base": "Sn", "second": "In", "second_percent": 56, "third": null, "third_percent": 0, "fourth": null, "fourth_percent": 0}, "nominal_atomic_percent": {"In": 20.59, "O": 63.24, "Sn": 16.18}, "method": "The learned potential PET-MAD-S 1.6 cooled 6 melts of about 99 atoms (starting temperature 3400 to 4100 K) at 74 to 260 K/ps, with its pressure corrected to DFT's, to 45% of their starting temperature, and then to 300 K in a few ps. r²SCAN+rVV10 then relaxed each glass's atoms and volume at 0 K. Springs kept the hot anions from pairing. So fast a quench leaves more disorder than a real glass has, and the composition may really crystallise or unmix. VASP then calculated the cells in r²SCAN+rVV10 at one k-point, without spin. A cell counts as relaxed if no force is over 0.15 eV/Å. A learned potential proposes how the ions follow a strain or a field, and directions in which it slides are pinned. That can leave one cell's modulus a fifth too high. The moduli are Voigt's averages, an upper bound. Neighbours are counted within 1.32 times the cation's usual distance to its three nearest anions, and their means are over the cations. The mean bond length averages each kind of bond's median. The formation energy is from the elements' crystals and molecules, whose runs had their own cutoff and k-meshes, with no correction. The electrons' responses are plain r²SCAN's. ε∞ is from our DFT code, by perturbation theory on a 3×3×3 mesh, with the cells as VASP had relaxed them. The ions' part of κ is VASP's, with Born charges from a finite field at one k-point. The spectrum is VASP's, of independent electrons on a 3×3×3 mesh, with the empty bands raised by HSE06's shift. Tauc's line is fitted where α is 30,000 to 200,000 per cm, and no gap is given where it ends well below the cells' lowest transitions. The index is at 633 nm, from our DFT code's ε∞, with that spectrum's dispersion.", "check_against_measurements": {"summary": "Against measurements on dense films and bulk glasses of oxides and oxynitrides, this method's mean error, and its root-mean-square error in a change, were: density 1% low and 5% (45 cases); Young's modulus 18% low and 21% (29 cases); index 1% high and 3% (34 cases); dielectric constant κ 3% low and 37% (76 cases); Tauc gap 13% low and 23% (31 cases, and 1 with no value). Over amorphous materials of all sorts, they were 1% high and 2% for 50 bond lengths, and 1% high and 13% for 53 coordination numbers. No formation energy or thermal conductivity was compared. Those cases had ε∞ from VASP's finite field at one k-point, so the index and κ with our DFT code's ε∞ haven't been compared with measurements.", "properties": {"density": {"bar": "met", "least_change_taken_as_resolved": "12%"}, "Young's modulus": {"bar": "missed, with an error in a change of 21% (23% among films), against a bar of 11% and 64% for predicting no change", "least_change_taken_as_resolved": "26%"}, "refractive index": {"bar": "missed, with an error in a change of 4.1% among films, against a bar of 3.5% and 19% for predicting no change", "least_change_taken_as_resolved": "7%"}, "dielectric constant κ": {"bar": "missed, with an error in a change of 37% (45% among films), against a bar of 15% and 90% for predicting no change", "least_change_taken_as_resolved": "57%"}, "mean bond length": {"bar": "missed, with an error in a change of 2.7% among films, against a bar of 2% and 22% for predicting no change", "least_change_taken_as_resolved": "4%"}, "mean coordination number": {"bar": "missed, with an error in a change of 13% (15% among films), against a bar of 10% and 69% for predicting no change", "least_change_taken_as_resolved": "17%"}}}, "density_g_per_cm3": {"mean": 6.706, "standard_error": 0.07, "cells": 6}, "youngs_modulus_gpa": {"mean": 120.242, "standard_error": 5.047, "cells": 6}, "refractive_index": {"mean": 2.161, "standard_error": 0.017, "cells": 4}, "static_dielectric_constant": {"mean": 15.346, "standard_error": 0.497, "cells": 4}, "mean_coordination": {"mean": 5.78, "standard_error": 0.053, "cells": 6}, "mean_bond_length_angstrom": {"mean": 2.118, "standard_error": 0.004, "cells": 6}, "formation_energy_ev_per_atom": {"mean": -1.779, "standard_error": 0.008, "cells": 6}, "reuss_lower_bound_on_youngs_modulus_gpa": 111.086, "neighbours": {"In": {"O": {"number": 5.762, "median_distance_angstrom": 2.163}}, "O": {"In": {"number": 1.875, "median_distance_angstrom": 2.163}, "Sn": {"number": 1.485, "median_distance_angstrom": 2.06}}, "Sn": {"O": {"number": 5.802, "median_distance_angstrom": 2.06}}}, "notes_on_the_results": {"remarks": ["1 of the 6 melts showed Bragg peaks at first, and ended amorphous only when cooled again, faster.", "HSE06's highest filled and lowest empty levels at Γ, which may be a defect's, lie 2.28, 2.00, 2.14, 2.15 eV apart in the cells. It puts the six levels on each side of the gap 1.09 eV further apart, on average, than r²SCAN does.", "No Tauc gap is given, since the fitted line ends below the cells' lowest transitions.", "The cells' own indices are 2.110, 2.189, 2.174, 2.169, and those cells' mean density is 6.723 g/cm³."]}, "run_times": ["melt and quench on the learned potential PET-MAD-S 1.6, 3 runs (98 atoms): 7,139 to 14,833 s each on 4 vCPUs (Intel Xeon).", "r²SCAN response to a field in our DFT code, 4 runs (98 to 103 atoms): 30 to 37 s each on one H100."]}